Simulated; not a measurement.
{"formula": "C10H26IKN2O6", "space_group": "P-1", "property": "relaxed structure and formation energy", "method": {"name": "r²SCAN+rVV10", "program": "dft", "known_error": "On molecular and organic crystals with hydrogen in our tests, none with a Hubbard U, it put 14 formation energies 0.1 eV per atom below their measured enthalpies, and made volumes 5% too small, on average. Its competing phases and elements may have used one too. Put on one zero, their energies agreed within 0.13 meV per atom in nine of ten, but about one magnetic run in fifty ended in another state."}, "notes": ["The values with spin–orbit coupling rest on a further run, with no atom moved. All the others leave it out.", "The hull is built from a list of measured and predicted phases of these elements, in the same method. Most of those were relaxed by a learned potential and then loosely by DFT, which in a few left the potential's cell as it was.", "The formation energy leaves out zero-point energy, which matters with so much hydrogen.", "An organic compound can lie far above the hull and still keep, since its bonds change only over high barriers.", "The groups are judged by their atoms' distances, and leave out bonds to metals.", "A label such as C1 counts that element's sites, in the structure's order.", "Our list of phases has no other structure of this formula, so none was compared.", "The gap in r²SCAN+rVV10 is typically 20 to 30% too narrow, by our tests.", "With spin–orbit coupling a gap in r²SCAN+rVV10 is usually too narrow, so it needn't be nearer the real one than the gap without."], "caution": "Some of these results are doubtful; see the notes after them.", "structure": {"cell": {"a": 5.646, "b": 5.546, "c": 13.739, "alpha": 84.82, "beta": 82.92, "gamma": 75.9}, "sites": [["K", "1a", 0, 0, 0], ["C", "2i", 0.2778, 0.6183, 0.7755], ["C", "2i", 0.3339, 0.3225, 0.6487], ["C", "2i", 0.3391, 0.7208, 0.2436], ["C", "2i", 0.4133, 0.3746, 0.3638], ["C", "2i", 0.4142, 0.917, 0.1683], ["O", "2i", 0.2579, 0.5121, 0.042], ["O", "2i", 0.2319, 0.0926, 0.1511], ["O", "2i", 0.3697, 0.1072, 0.869], ["N", "2i", 0.4623, 0.4598, 0.7058], ["H", "2i", 0.1503, 0.7515, 0.7323], ["H", "2i", 0.1828, 0.4988, 0.8241], ["H", "2i", 0.3511, 0.4556, 0.9811], ["H", "2i", 0.1995, 0.4593, 0.6095], ["H", "2i", 0.2106, 0.8153, 0.302], ["H", "2i", 0.2446, 0.2034, 0.7002], ["H", "2i", 0.2797, 0.4903, 0.4148], ["H", "2i", 0.2473, 0.6108, 0.2057], ["H", "2i", 0.2525, 0.3542, 0.0809], ["H", "2i", 0.3732, 0.7163, 0.8171], ["H", "2i", 0.3207, 0.2758, 0.3213], ["H", "2i", 0.4703, 0.2125, 0.5968], ["H", "2i", 0.4475, 0.7558, 0.5969], ["I", "1b", 0, 0, 0.5]], "relaxed_in": "r²SCAN+rVV10", "before_relaxation": {"source": "a measured one from the Crystallography Open Database", "space_group": "P-1", "cell": {"a": 5.653, "b": 5.894, "c": 14.016, "alpha": 82.23, "beta": 82.16, "gamma": 73.22}, "sites": [["K", "1a", 0, 0, 0], ["C", "2i", 0.2514, 0.5969, 0.7694], ["C", "2i", 0.3378, 0.3291, 0.6427], ["C", "2i", 0.3614, 0.7384, 0.2376], ["C", "2i", 0.4105, 0.3973, 0.3575], ["C", "2i", 0.4497, 0.9285, 0.168], ["O", "2i", 0.2477, 0.504, 0.0345], ["O", "2i", 0.2706, 0.0836, 0.1344], ["O", "2i", 0.3284, 0.0803, 0.8481], ["N", "2i", 0.4517, 0.4456, 0.7057], ["H", "2i", 0.1423, 0.7173, 0.73], ["H", "2i", 0.1588, 0.4995, 0.809], ["H", "2i", 0.16, 0.459, 0.995], ["H", "2i", 0.2285, 0.4492, 0.6033], ["H", "2i", 0.2307, 0.82, 0.2835], ["H", "2i", 0.2453, 0.2316, 0.6825], ["H", "2i", 0.2847, 0.4914, 0.4005], ["H", "2i", 0.287, 0.6551, 0.2003], ["H", "2i", 0.297, 0.353, 0.067], ["H", "2i", 0.3244, 0.6714, 0.8099], ["H", "2i", 0.3342, 0.3238, 0.3178], ["H", "2i", 0.4665, 0.2316, 0.6018], ["H", "2i", 0.4756, 0.7237, 0.6052], ["I", "1b", 0, 0, 0.5]]}}, "values": {"formation_energy_eV_per_atom": -0.498, "energy_above_hull_meV_per_atom": 115, "cohesive_energy_eV_per_atom": 4.13, "band_gap_eV": 5.07, "gap_is_direct": false, "least_direct_gap_eV": 5.11, "density_g_per_cm3": 1.75, "volume_Å3_per_atom": 8.98, "magnetic_order": "none", "formation_energy_with_spin_orbit_eV_per_atom": -0.497, "band_gap_with_spin_orbit_eV": 4.81, "least_direct_gap_with_spin_orbit_eV": 4.86, "covalent_groups_of_non_metals_per_formula_unit": {"C5H11NO2": 2, "H2O": 2}, "dimensions_of_bonding": 1, "is_polar": false, "nearest_neighbours_Å": {"O–H": 0.97, "C–H": 1.09, "C–O": 1.24, "C–N": 1.5, "K–O": 2.73, "H–I": 2.97}, "neighbours": {"K": "6 O (4 at 2.73 and 2 at 2.79 Å) [KO₆ octahedron, angles 82 to 98°]", "C1, C2 and C4": "3 H at 1.09 Å and 1 N at 1.50 Å", "C3": "2 H at 1.09 Å (109° apart), 1 N at 1.50 Å and 1 C at 1.53 Å (N–C–C 118°)", "C5": "2 O at 1.24 and 1.26 Å (127° apart) and 1 C at 1.53 Å", "O1": "2 H at 0.97 and 0.99 Å (103° apart) and 1 K at 2.79 Å", "O2 and O3": "1 C at 1.24 to 1.26 Å and 1 K at 2.73 Å", "N": "4 C at 1.50 Å", "H1, H2, H4, H5, H6, H7, H8, H10, H11, H12 and H13": "1 C at 1.09 Å", "H3": "1 O at 0.97 Å, facing 1 O at 2.24 Å (O–H···O 117°)", "H9": "1 O at 0.99 Å, facing 1 O at 1.69 Å (O–H···O 177°)", "I": "4 H (2 at 2.97 and 2 at 3.00 Å)"}, "lowest_mixture_of_other_formulas": [{"formula": "NH3·H2O", "space_group": "Pbca", "share_of_atoms": 0.304, "formation_energy_eV_per_atom": -0.675}, {"formula": "H2O", "space_group": "R-3", "share_of_atoms": 0.261, "formation_energy_eV_per_atom": -1.067, "structure_is_from": "the Materials Project"}, {"formula": "CH4", "space_group": "I-43m", "share_of_atoms": 0.217, "formation_energy_eV_per_atom": -0.258, "structure_is_from": "the Materials Project"}, {"formula": "C", "share_of_atoms": 0.174}, {"formula": "KI", "space_group": "Fm-3m", "share_of_atoms": 0.043, "formation_energy_eV_per_atom": -1.693, "structure_is_from": "the Materials Project"}], "energy_above_that_mixture_meV_per_atom": 115}, "measured": ["The calculation began from the structure of COD 8101439 (Andrade et al., Zeitschrift für Kristallographie - New Crystal Structures 214, 83, 1999).", "Measured: volume 9.58 Å³/atom (293 K, diffraction)."], "notes_on_the_results": {"notes": ["DFT reaches this structure both by itself and after a learned potential has taken the relaxation's first steps. No distortion of lower symmetry was looked for, except any that an order of spins or orbitals brings, so the crystal may be unstable against one.", "The crystal's relaxation moved far from the starting structure.", "Its volume ends 6% smaller than in the measured structure from which it began. The calculation leaves out thermal and zero-point expansion.", "The strongest bonds, judged by their lengths, form chains and single I atoms, and the shortest contact between those is O–H at 1.69 Å. That joins two of one kind of part, and not parts of different kinds. Between atoms other than H it is O–O at 2.68 Å.", "The formation energy is relative to bcc K, graphite, O₂ molecules, N₂ molecules, H₂ molecules and solid I₂.", "No moments survive from a start with parallel spins.", "The band gap is indirect, from Γ to the zone-boundary point k = (0, 0.5, 0). The least direct gap lies at the zone-boundary point k = (0, 0.5, 0). Here k is in the reciprocal axes of the conventional cell."]}, "run_times": {"relaxation_and_ground_state": ["The learned potential PET-MAD, first guess at the structure, which DFT may not use (46 atoms): 29 s on 4 vCPUs (Intel Xeon).", "r²SCAN+rVV10 single point, 3 runs (46 atoms): from 6 s (16 k-points) to 11 s (24 k-points, spin-polarised) on 16 vCPUs (AMD EPYC), summing to 27 s.", "r²SCAN+rVV10 relaxation, 4 runs (46 atoms): from 12 s (16 k-points, 6 steps) to 31 s (24 k-points, 13 steps) on 16 vCPUs (AMD EPYC), summing to 87 s.", "r²SCAN+rVV10 single point with band energies, 2 runs (46 atoms, 24 k-points): 10 s (bands at 14 k-points) and 13 s (bands at 77 k-points) on 16 vCPUs (AMD EPYC).", "r²SCAN+rVV10+SOC single point with band energies, 2 runs (46 atoms, 16 k-points): 16 s (bands at 11 k-points) and 30 s (with a search for the band edges over many further k-points) on 16 vCPUs (AMD EPYC).", "Together these used 51 vCPU-minutes."]}}